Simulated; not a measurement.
{"formula": "Rb4IBr3", "space_group": "I4/mmm", "property": "effective masses", "method": {"name": "r²SCAN+rVV10 without spin–orbit coupling or phonons, as the bare bands' conductivity masses, averaged over each edge's carriers at 300 K", "program": "The DFT code and BoltzTraP2 26.3.1", "known_error": "In our tests against HSE06 with spin–orbit coupling, r²SCAN's mean masses were 8% off for the electrons of 12 semiconductors and 13% off for the holes of nine, which were mostly too light."}, "notes": ["A carrier's mass is the harmonic mean over directions.", "The distance to the next band is the least at one k-point, among the states within 0.1 eV of the edge.", "Spin–orbit coupling on its heavy atoms can change the masses markedly.", "Spin–orbit coupling splits a degenerate valence top, and can make the holes' density-of-states mass lighter.", "The remaining notes are on the crystal's structure and ground state.", "The gap of a halide in r²SCAN+rVV10 is typically 25 to 35% too narrow, by our tests.", "With spin–orbit coupling a gap in r²SCAN+rVV10 is usually too narrow, so it needn't be nearer the real one than the gap without."], "values": {"electron_mass_mₑ": 0.38, "electron_density_of_states_mass_mₑ": 0.37, "effective_density_of_conduction_states_at_300_K_per_cm3": 5.7e+18, "conduction_bottom_at": "Γ", "distance_to_the_next_conduction_band_eV": 0.92, "hole_mass_mₑ": 2.8, "hole_masses_by_direction_mₑ": {"in the ab plane": 1.9, "along c": 21}, "hole_density_of_states_mass_mₑ": 7.7, "effective_density_of_valence_states_at_300_K_per_cm3": 5.3e+20, "valence_top_at": "Γ", "distance_to_the_next_valence_band_eV": 0.0}, "structure": {"cell": {"a": 6.984, "c": 13.924}, "sites": [["Rb", "4c", 0, 0.5, 0], ["Rb", "4e", 0, 0, 0.2587], ["I", "2a", 0, 0, 0], ["Br", "2b", 0, 0, 0.5], ["Br", "4d", 0, 0.5, 0.25]], "relaxed_in": "r²SCAN+rVV10", "starting_structure": "a calculated one from the Alexandria database"}, "ground_state": {"method": "r²SCAN+rVV10", "program": "dft", "energy_above_hull_meV_per_atom": 14, "magnetic_order": "none"}, "notes_on_the_results": {"notes": ["Two bands meet at the valence top, to within 5 meV."]}, "run_times": {"this_property": ["r²SCAN+rVV10 single point with band energies, 3 runs (8 atoms, 32 k-points): from 8 s (bands at 1 k-point) to 14 s (bands at 33 k-points) on 4 vCPUs (Intel Xeon), summing to 31 s.", "r²SCAN+rVV10 single point with band energies, 4 runs (8 atoms, 32 k-points): from 8 s (bands at 243 k-points) to 21 s (bands at 320 k-points) on 16 vCPUs (Intel Xeon), summing to 59 s.", "BoltzTraP2, band interpolation and Boltzmann transport (8 atoms, 9 bands, 382 irreducible k-points): 12 s on 4 vCPUs (AMD EPYC).", "Together these used 19 vCPU-minutes."]}}